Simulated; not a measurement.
{"formula": "RbNaHfS3", "space_group": "C2/c", "property": "orbital make-up of the electronic states", "method": {"name": "r²SCAN+rVV10, with Löwdin's projections of the states", "program": "our DFT code", "known_error": "In our tests on 61 crystals, our DFT code and VASP agreed within 0.05 eV on a centre and 1 point on a share nine times in ten, but another choice of orbitals often changes a share by 10 to 60% of itself, and typically moves a centre by 0.1 eV, or by 0.3 for an early metal's d and 0.7 for a metal's p."}, "notes": ["Our DFT code projects the states on free atoms' orbitals, made orthogonal by Löwdin's method, and our own script averages over energy, so counts and shares are approximate.", "A shell's centre is the mean energy of the middle 80% of its filled states, over all its element's atoms, and its marks are the means around their 10% and 90% points. Its count includes its share of the bonds, so a formally empty shell has one too.", "Energies are from the valence-band top, and states are counted down to −17 eV. A shell may have gaps between its marks, so its centre is a mean and needn't be a level. Weight in a distant band can pull a mark far out, and the centre too.", "The shares of the highest filled and the lowest empty state are means over any states that are degenerate with them. Those within 0.3 eV can differ, since a flatter band nearby can outweigh that state.", "The rest of the states lies in shells that aren't named, such as most elements' outer s, or in no orbital, as between the atoms. Most metals' empty p shells aren't projected on, so their neighbours' counts and shares take in part of that weight.", "These states are calculated without spin–orbit coupling, which would split Hf 5d and Rb 4p.", "The remaining notes are on the crystal's structure and ground state.", "The gap in r²SCAN+rVV10 is typically 20 to 30% too narrow, by our tests."], "structure": {"cell": {"a": 7.015, "b": 13.647, "c": 6.776, "beta": 101.16}, "sites": [["Rb", "4e", 0, 0.2434, 0.25], ["Na", "4e", 0, 0.9232, 0.25], ["Hf", "4e", 0, 0.5536, 0.25], ["S", "4e", 0, 0.7253, 0.25], ["S", "8f", 0.2317, 0.461, 0.5016]], "relaxed_in": "r²SCAN+rVV10", "starting_structure": "a calculated one, made by putting other elements into a structure from the Materials Project or the Crystallography Open Database and relaxing it with the learned potential PET-OMat"}, "values": {"filled_shells": {"Rb 4p": {"electrons_per_atom": 6.0, "centre_eV": -10.0, "lower_mark_eV": -10.2, "upper_mark_eV": -9.8}, "Hf 5d": {"electrons_per_atom": 2.6, "centre_eV": null, "lower_mark_eV": null, "upper_mark_eV": -1.1}, "S 3p": {"electrons_per_atom": 4.9, "centre_eV": -1.72, "lower_mark_eV": -3.2, "upper_mark_eV": -0.4}}, "shares_within_0.3_eV_of_the_valence_band_top_percent": {"S 3p": 95, "Hf 5d": 2, "the rest": 3}, "shares_within_0.3_eV_of_the_conduction_band_bottom_percent": {"Hf 5d": 72, "S 3p": 14, "the rest": 13}, "shares_of_the_highest_filled_state_percent": {"S 3p": 97, "Hf 5d": 2, "the rest": 2}, "shares_of_the_lowest_empty_state_percent": {"Hf 5d": 71, "S 3p": 14, "the rest": 15}}, "ground_state": {"method": "r²SCAN+rVV10", "program": "our DFT code", "energy_above_hull_meV_per_atom": 36, "magnetic_order": "none"}, "notes_on_the_results": {"notes": ["Part of Hf 5d lies far down, among the s bands, which pull its lower mark down to −10.4 eV, and can pull its centre too, which comes out at −3.00 eV, so neither is given as a value.", "The highest energy at which Rb 4p holds most of the states is −9.67 eV, and the next band begins 5.65 eV above that."]}, "run_times": {"this_property": ["Our DFT code, r²SCAN+rVV10 single point with density of states (12 atoms, 4×4×4 k-mesh, 9×9×9 k-mesh for the density of states): 45 s on 16 vCPUs (Intel Xeon)."]}}